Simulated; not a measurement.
{"step": "MoOI3* → MoI3* + O*", "face": "tetragonal MoSi₂(112)", "about": "Part of a network of reactions for the thermal atomic layer deposition of MoSi2 on itself. The slab was cut from the crystal at rev-vdW-DF2's lattice (a = 3.215, c = 7.867 Å), and is 8.3 Å thick, with its lowest 57% of atoms held and Si outermost. In rev-vdW-DF2 it had the lowest surface energy of 19 endings of 9 low-index faces that aren't polar, each in its smallest cell, at chemical potentials midway between those of the film's equilibria with its two neighbouring solids. In rev-vdW-DF2's tests of this slab with Cl, CO and an adatom, a finer k-mesh than the energies' moved an energy of adsorption by up to 0.02 eV (1.8%), a wider cell (where the site was the same) by 0.03 eV (2.3%), and more held layers by 0.09 eV (7.4%), where the percentages are of those energies' mean size. Its outer atoms shift off their symmetric places, in patterns that lie within 0.02 eV a cell of one another. The film is taken to be this form of the crystal, though it may grow in another, or be amorphous.", "method": "Plane-wave PAW DFT in our DFT code. rev-vdW-DF2 made the structures and vibrations, from starts that learned potentials proposed, and r²SCAN+rVV10, optB88-vdW and RPBE are single points on those structures. optB88-vdW is close kin to rev-vdW-DF2, so their agreement shows little, and RPBE has no dispersion, so it binds large fragments too weakly. A star marks what is adsorbed. Each fragment is alone in its cell on a clean face, where a film that grows is crowded and rough. Energies are electronic, with no zero-point energy unless they say so. The slab is Mo24Si60, with its lowest 48 atoms held, in a cell of 1.24 nm² by 25 Å, with a dipole correction. Its k-mesh is 2×2 shifted for structures and 3×3 for energies, which are extrapolated from a Gaussian smearing of 0.2 eV. Each energy had a search for lower electronic states. rev-vdW-DF2's also tested for a magnet, and the other methods have spin only where it found one. Wavenumbers are with the slab held still, so by the reduced mass the stretch of a bond to one of its atoms is too low, by up to about half where that atom is much the lighter. Reactants and products are each at their lowest found, and apart, from runs that aren't among those timed here. Atoms count as bonded within 1.22 times the sum of their covalent radii plus 0.1 Å, and hollows of different stacking aren't told apart.", "search": "The learned potential PET-MAD began 18 scans and 40 guesses with the bonds half made, and refined the lowest, which it also tried at 24 other places. Another learned potential climbed from 32 copies of the lowest tops. DFT tried 1 of the lowest paths, and a lower one may exist. Moves between sites and conformers are taken to be faster than the step. One calculator jumped between all these structures, which is the likely cause of any warning on its trajectory's energy.", "known_errors": ["Against 15 barriers of small molecules on Ru, Rh, Ir and NiAl, derived from measurements (three are those of functionals that match molecular beams, one of them RPBE), the mean absolute error was 0.41 eV (46% of the mean size) in rev-vdW-DF2, 0.50 (55%) in r²SCAN+rVV10, 0.35 (39%) in optB88-vdW and 0.16 (18%) in RPBE. On average rev-vdW-DF2 put the 7 from the gas 0.56 eV (77%) too low, the 5 splittings on the surface 0.29 eV (31%) too low and the 3 recombinations 0.28 eV (22%) too high. In rev-vdW-DF2, 29 differences between them of over 0.2 eV (0.87 on average) were 58% off, and 86% had the right sign. So rev-vdW-DF2 missed our pass mark (0.2 eV and 25%, with differences under 50% off and 85% right in sign). RPBE met it. Trends between faces are barely tested. No measured case had a halogen, a precursor or a large ligand, or was on Mo or a silicide.", "In all 26 whole reactions that were checked against tabulated enthalpies (of metal halides, carbonyls and RuO₄), all four methods put the way from the gaseous precursor to the film too far uphill, by a mean 1.6 to 1.9 eV a molecule (47% to 57% of the mean size). Their spread doesn't show this error, and how it's shared among the steps is unknown.", "A random 162 steps were searched again on PET-MAD alone, about three times as hard and from another seed. In rev-vdW-DF2 its top was over 0.1 eV lower (about 14% of a typical barrier) in 24, and that much higher in 11. Only 10 of the lower ones were converged saddles that lead to the products, and those were at most 0.5 eV lower.", "As a test of the program alone, VASP made r²SCAN+rVV10 single points on the same structures for 1099 steps of smaller fragments without spin. Its barriers differed from our DFT code's by a mean 0.004 eV (0.6% of their mean size), and by at most 0.03."], "outcome": "The top is a saddle that was converged on DFT's forces, with a negative curvature along its mode. DFT relaxations from its two sides gave the structures before and after it. Those could stop at 0.05 eV/Å, so either may be a shelf and no true minimum.", "top_above_the_reactants_eV": {"rev-vdW-DF2": 0.09, "r²SCAN+rVV10": 0.15, "optB88-vdW": 0.09, "RPBE": 0.07, "range": "0.08 eV, of values near zero (0.06 eV without RPBE)"}, "reaction_energy_eV": {"rev-vdW-DF2": -0.81, "r²SCAN+rVV10": -0.79, "optB88-vdW": -0.8, "RPBE": -0.94, "range": "0.15 eV, 18% of their mean size (0.02 eV without RPBE)", "signs": "agree"}, "rates": {"about": "By transition-state theory, at kT/h over the highest in free energy of the top and the two sides, with no tunnelling, diffusion or count of equivalent paths. Where two fragments meet, a constant is per site, and is to be multiplied by both coverages. The adsorbate's atoms vibrate harmonically on a rigid slab, with imaginary modes and those under 50 cm⁻¹ raised to that, which understates the entropy of what is loosely bound.", "°C": [200, 300, 400], "forward": {"rev-vdW-DF2_zero_point_change_to_the_top_eV": -0.01, "rev-vdW-DF2_prefactor_over_the_top_at_300_°C_per_s": "2.1e+12", "log10_rate_constant_per_s": {"rev-vdW-DF2": [11.4, 11.6, 11.7], "r²SCAN+rVV10": [10.7, 11.0, 11.2], "optB88-vdW": [11.5, 11.6, 11.7], "RPBE": [11.6, 11.8, 11.9], "range": [0.9, 0.8, 0.7], "range_without_RPBE": [0.8, 0.6, 0.5]}}, "backward": {"rev-vdW-DF2_zero_point_change_to_the_top_eV": -0.01, "rev-vdW-DF2_prefactor_over_the_top_at_300_°C_per_s": "2.3e+12", "log10_rate_constant_per_s": {"rev-vdW-DF2": [2.9, 4.5, 5.7], "r²SCAN+rVV10": [2.4, 4.2, 5.4], "optB88-vdW": [3.0, 4.7, 5.8], "RPBE": [1.7, 3.6, 4.9], "range": [1.3, 1.1, 0.9], "range_without_RPBE": [0.6, 0.5, 0.4]}}}, "in_rev-vdW-DF2": {"apart": {"MoOI3*": "Mo to 2 Mo and 5 Si; I to 1 Si (×2); I to 2 Si; O to 1 Mo and 2 Si", "MoI3*": "Mo to 2 Mo and 5 Si; I to 1 Si (×2); I to 2 Si", "O*": "O to 1 Mo and 2 Si"}, "along_the_path": {"before": {"eV_against_the_top_on_the_structures_mesh": -0.08, "parting_Mo1–O5_Å": 2.39, "bonded": "Mo to 2 Mo and 5 Si; I to 1 Si (×3); O to 1 Mo and 2 Si"}, "top": {"eV_against_the_top_on_the_structures_mesh": 0.0, "parting_Mo1–O5_Å": 2.81, "bonded": "Mo to 2 Mo and 5 Si; I to 1 Si (×3); O to 1 Mo and 2 Si"}, "after": {"eV_against_the_top_on_the_structures_mesh": -0.19, "parting_Mo1–O5_Å": 3.01, "bonded": "Mo to 2 Mo and 5 Si; I to 1 Si (×3); O to 1 Mo and 2 Si"}}, "at_the_top": {"bonds_to_the_slab_Å": {"Mo1–Si(s)": [2.46, 2.54, 2.6, 2.62, 2.87], "Mo1–Mo(s)": [3.15, 3.21], "I2–Si(s)": [2.64], "I3–Si(s)": [2.81], "I4–Si(s)": [2.61], "O5–Si(s)": [1.74, 1.8], "O5–Mo(s)": [2.22]}, "own_bonds_Å": {"Mo1–I2": 2.97, "Mo1–I3": 2.98, "Mo1–I4": 2.99}, "bader_charge_e": -2.19, "bader_charges_e": {"Mo1": 0.43, "I2": -0.38, "I3": -0.33, "I4": -0.37, "O5": -1.54}, "work_function_eV": {"clean": 4.58, "with_it": 4.75}, "d_band_centre_of_the_bonded_atoms_when_clean_eV": -0.28, "largest_move_of_a_slab_atom_Å": 0.48, "wavenumbers_cm-1": "27 36 41 51 58 73 99 108 113 160 176 198 284 404 518", "structure_Å": "Mo1 0.00 0.00 0.81; I2 -1.86 1.27 2.75; I3 2.34 0.77 2.49; I4 0.19 -2.32 2.69; O5 -2.67 -0.78 0.42; Si(s) -0.15 -0.03 -1.73; Mo(s) -0.98 2.35 -1.14; Mo(s) 2.28 -0.84 -1.19; Si(s) 1.41 1.56 -0.46; Si(s) -1.51 -1.72 -0.47; Si(s) -2.62 1.02 0.23; Si(s) 0.80 -2.38 0.15; Si(s) 3.73 1.01 0.06; Mo(s) -4.21 -0.83 -1.18"}}, "notes": ["Past the top further bonds part, to give MoI2* + I* + O*, so the path doesn't end at the equation's products, and any backward rate follows only from detailed balance."], "doubts": ["Some of these results are doubtful; see the notes after them."], "notes_on_the_results": {"doubts": ["On a rigid slab the saddle has no imaginary mode, so its lowest one is left out of the rates."]}, "run_times": ["a search for a fragment's poses with the learned potential PET-MAD (89 atoms): 833 s on 16 vCPUs (Intel Xeon).", "a search for a step's saddles with the learned potential PET-MAD (89 atoms): 564 s on 16 vCPUs (AMD EPYC).", "rev-vdW-DF2 search for a saddle and its ends in our DFT code, with the learned potential PET-MAD choosing the steps (89 atoms): 351 s on 16 vCPUs (AMD EPYC).", "rev-vdW-DF2 relaxation of a slab in our DFT code (84 atoms): 23 s on 16 vCPUs (AMD EPYC).", "rev-vdW-DF2 single point on a slab in our DFT code, with a search for lower electronic states, 3 runs (84 to 89 atoms): 16 to 382 s each on 16 vCPUs (AMD EPYC, Intel Xeon).", "r²SCAN+rVV10 single point on a slab in our DFT code, with a search for lower electronic states, 2 runs (84 to 89 atoms): 92 to 193 s each on 16 vCPUs (AMD EPYC, Intel Xeon).", "optB88-vdW single point on a slab in our DFT code, with a search for lower electronic states, 2 runs (84 to 89 atoms): 29 to 58 s each on 16 vCPUs (AMD EPYC, Intel Xeon).", "RPBE single point on a slab in our DFT code, with a search for lower electronic states, 2 runs (84 to 89 atoms): 41 to 56 s each on 16 vCPUs (AMD EPYC, Intel Xeon).", "searches for saddles and their ends with a learned potential, and not DFT (89 atoms): 30 s on one shared H100.", "rev-vdW-DF2 force constants of an adsorbate by finite differences in our DFT code (89 atoms): 297 s on 16 vCPUs (AMD EPYC)."]}